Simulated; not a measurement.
{"formula": "Sc3Ni2", "space_group": "P-3m1", "property": "electric field gradients and quadrupole couplings", "method": {"name": "r²SCAN", "program": "our DFT code", "known_error": "In our tests on 74 crystals, 83 quadrupole couplings of various elements lay typically 10% from the measured ones, and within 25% four times in five, though small ones can be far off."}, "notes": ["The gradients are for atoms at rest. Vzz is the tensor's principal value of largest size. A coupling is the size of eQVzz/h, for the isotope's tabulated quadrupole moment Q (Stone, IAEA, INDC(NDS)-0833, 2021). A site's number counts its element's sites in the structure's order.", "The gradient at Ni is less sure than the known error says. In our repeats of gradients over 0.3 × 10²¹ V/m² that passed our other checks, our DFT code's and VASP's sizes differed by over a quarter at 17 of 48 sites of Ni and 12 of 44 of Ir, against 4% of all others."], "caution": "Some of these results are doubtful; see the notes after them.", "structure": {"cell": {"a": 4.395, "c": 5.453}, "sites": [["Sc", "1a", 0, 0, 0], ["Sc", "2d", "1/3", "2/3", 0.3363], ["Ni", "2d", "1/3", "2/3", 0.8492]], "relaxed_in": "r²SCAN", "starting_structure": "a calculated one from the Alexandria database"}, "values": {"sites": {"Sc1": {"Vzz_1e21_V_per_m2": 4.96, "asymmetry": 0.0, "Vzz_axis": "along c", "isotope": "45Sc", "quadrupole_coupling_size_MHz": 26.4, "highest_NQR_line_MHz": 5.66}, "Sc2": {"Vzz_1e21_V_per_m2": -2.54, "asymmetry": 0.0, "Vzz_axis": "along c (towards a neighbouring Ni)", "isotope": "45Sc", "quadrupole_coupling_size_MHz": 13.5, "highest_NQR_line_MHz": 2.89}, "Ni": {"Vzz_1e21_V_per_m2": -0.37, "asymmetry": 0.0, "isotope": "61Ni", "quadrupole_coupling_size_MHz": 1.44, "highest_NQR_line_MHz": 0.718}}}, "ground_state": {"method": "r²SCAN", "program": "our DFT code", "energy_above_hull_meV_per_atom": 54, "magnetic_order": "none"}, "notes_on_the_results": {"notes": ["At Ni, a coarser mesh of k-points may change the gradient by up to a quarter, or by 0.04 × 10²¹ V/m² where it is small.", "The remaining notes are on the crystal's structure and ground state.", "Another structure of this formula, one from OQMD in space group R-3, lies 17 meV per atom below the crystal."]}, "run_times": {"this_property": ["Our DFT code, r²SCAN single point with electric field gradients (5 atoms, 4,500 k-points): 13 s on 16 vCPUs (Intel Xeon).", "Our DFT code, r²SCAN single point with electric field gradients (5 atoms, 2,304 k-points): 32 s on 4 vCPUs (Intel Xeon).", "Together these used 5.6 vCPU-minutes."]}}